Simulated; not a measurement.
{"formula": "Sc5Mg4Rh", "space_group": "P4/mmm", "property": "magnetic moments under pressure", "method": {"name": "r²SCAN, from cells of slightly less and more volume with the shape and atoms relaxed, at 0 K", "program": "dft", "known_error": "In our tests of r²SCAN on three strongly magnetic metals, the net moment's fall with pressure was within 12% of the measured one in two of them, but three times too small in YFe₂, and in 29 crystals whose d ln m/d ln V was 1 or more, another meta-GGA found no magnetic order in half, and typically differed by a factor of two in the rest."}, "caution": "Some of these results are doubtful; see the notes after them.", "structure": {"cell": {"a": 3.356, "c": 19.425}, "sites": [["Sc", "1a", 0, 0, 0], ["Sc", "2g", 0, 0, 0.21], ["Sc", "2g", 0, 0, 0.4223], ["Mg", "2h", 0.5, 0.5, 0.1049], ["Mg", "2h", 0.5, 0.5, 0.3141], ["Rh", "1d", 0.5, 0.5, 0.5]], "relaxed_in": "r²SCAN", "starting_structure": "a calculated one from the Alexandria database"}, "values": {"log_moment_slope_with_log_volume": null, "hydrostatic_bulk_modulus_GPa": 53.6}, "ground_state": {"method": "r²SCAN", "program": "dft", "energy_above_hull_meV_per_atom": 17, "magnetic_order": "ferrimagnetic", "kind_of_order_is_decided_in_this_method": false}, "notes_on_the_results": {"notes": ["With 2% less and more volume (steps of 0.02 in ln V), and the shape and atoms relaxed, in the same magnetic order, the pressure changes by +1.11 and −1.03 GPa, which is a bulk modulus of 53.6 GPa. Each 1% of volume changes a by 0.02% and c by 0.97%.", "The integral of the spin density's size, which is 0.16 μB per atom, changes by −3.00% when squeezed and by −14.51% when stretched, but some spins turn over, so no slope is given.", "Its elastic constants didn't settle whether the structure is mechanically stable, and these results are for it with its symmetry kept.", "The remaining notes are on the crystal's structure and ground state.", "The magnetic order is undecided, since the lowest states are too close to rank with confidence. DFT often gives a metal weak moments that the real one lacks, so this one's may not be real."]}, "run_times": {"this_property": ["r²SCAN relaxation in a fixed cell, 7 runs (10 atoms, 484 k-points, spin-polarised): from 21 s (1 step) to 48 s (4 steps) on 16 vCPUs (AMD EPYC), summing to 4.3 min."]}}